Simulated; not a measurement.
{"material": "amorphous SiO₂/largely crystalline HfO₂ with an oxide layer of Ac, at 3.6×10¹⁴ cations/cm²", "family": "thinner and thicker dipole layers between amorphous silica and largely crystalline hafnia", "design": {"dopant": "Ac", "codopant": null, "share": 50, "cations": 4}, "added_cations_1e14_per_cm2": {"Ac": 3.63}, "method": "Learned potentials made this structure. NEP89 quenched the two films, and PET-MAD relaxed them, and then, with every mass set to 25 u, melted the middle of the stack at 5000 K, held it at 3200 K for 4.5 ps, cooled it to 1400 K in 9 ps and then to 100 K, and relaxed it. r²SCAN at 500 eV (PAW, Γ point, dipole correction) then relaxed it for up to 12 steps, towards 0.12 eV/Å. Atoms tagged 0 stayed where the potentials put them, and those tagged 2 moved as one body. The undoped stacks' and crystalline oxides' values were calculated beforehand in the DFT code, with the same PAW files. A threshold shift is the vacuum step of a blank, which is the same stack with a layer of HfO₂, less this stack's. The blank's layer has as many cations as this one. What HSE06 adds to the blank is taken from a blank with eight. No cell was tested for whether bonds still join the silica to the hafnia.", "check_against_measurements": "At this dose the method failed its check. With La, Al and Y, mean shifts from the blank were 0.165 V off, where predicting no shift gives 0.166, though the three came out in the measured order. From the stack with no layer, which wasn't the check's zero, they were 0.05 V off. The measured values were interpolated or scaled from other doses, and the other elements and quantities are unchecked at this one. No measured shift was compared for Ac.", "limits": "There is no silicon channel, gate metal or fixed charge, and the layer was put at the interface by hand. The potentials have no explicit long-range electrostatics. PET-MAD's energies favour large dipoles more than r²SCAN's do, so it probably exaggerates differences between layers. The slab's free faces can set its gap. The melt's height is fixed by an assumed volume for each oxide, which the added thickness mostly repeats.", "note": "This is one small glass. Its step scatters from glass to glass by 0.6 to 1.2 V, depending on the layer, so only the mean of many is a prediction. A state's shares are as the DFT code divides it among the atoms, and another division would give other shares.", "zero_of_the_shifts": "The blank only adds HfO₂ to HfO₂, which should shift nothing, yet its vacuum step lies 0.21 ± 0.05 V from that of the stack with no layer, for an unknown cause. So the zero of these shifts is unsure by about that much, and those from the blank were mostly more negative than the measured ones.", "threshold_shift_of_all_cells_V": {"mean": -0.321, "standard_error": 0.074, "cells": 128, "mean_from_the_stack_with_no_layer": -0.108}, "r2SCAN": {"vacuum_step_hafnia_less_silica_eV": -0.701, "slab_gap_eV": 4.141, "highest_filled_state_shares": {"O": 0.95, "Si": 0.0, "Hf": 0.05, "Ac": 0.0}, "lowest_empty_state_shares": {"O": 0.59, "Si": 0.02, "Hf": 0.27, "Ac": 0.12}, "threshold_shift_V": -1.117, "largest_force_left_eV_per_angstrom": 0.073, "dopants": {"Ac": {"effective_coordination_number": 5.64, "oxygen_bond_angstrom": 2.55, "share_of_its_oxygens_on_Si": 0.39, "share_of_its_oxygens_on_Hf": 0.83}}, "Si_O_Si_bridges": 43, "oxygens_on_one_Si": 10, "O_O_bonds": 0}, "structure_from_the_learned_potentials": {"cell_angstrom": [10.5, 10.5, 28.0], "elements": "O O O Si O O Si Si O O O O O O Si O O Si Si O O O Si O O Si Si Si Si O O O Si Si O O O O O O O O O Si O Si O O O O O O Si Si Si O Si O Si O Si O O Si O Si Si O O O O O O O Hf Hf O O O Hf O O O Hf O Hf Hf O O O O Hf O Hf O O Hf O Hf O Hf O O Hf O Hf O O O O O O Hf O O O O Hf Hf Hf O O O O O Hf O Hf O O O Hf Hf Hf O O Hf O Hf O O O O O Ac O O Ac O Ac O Ac O O", "tags": "0101010001001100011110011111000000101000011100110011001110000000111100112121111221111222211111112111122221221222211122112221111212112112212211211111111111", "positions_angstrom": [[1.491, 1.993, 8.718], [2.288, 3.854, 10.511], [9.067, 2.102, 5.212], [5.366, 8.073, 11.906], [9.126, 8.83, 7.37], [2.529, 7.749, 9.973], [10.117, 4.784, 8.094], [3.852, 3.66, 6.381], [1.049, 8.034, 7.436], [4.987, 8.281, 10.307], [8.272, 7.332, 5.369], [5.706, 0.946, 7.939], [7.618, 2.106, 9.67], [0.262, 10.259, 8.453], [5.2, 6.271, 6.996], [8.322, 10.027, 5.174], [3.523, 3.583, 7.941], [0.762, 0.798, 9.529], [2.009, 4.584, 11.977], [0.558, 5.34, 11.784], [8.052, 0.86, 11.908], [2.605, 4.09, 5.469], [10.39, 8.672, 8.372], [6.561, 3.957, 14.331], [8.615, 6.043, 11.665], [8.683, 2.009, 10.913], [0.79, 4.421, 14.577], [9.581, 4.888, 11.2], [1.323, 4.971, 5.843], [8.034, 4.657, 5.566], [4.728, 7.453, 5.99], [4.507, 6.543, 8.443], [7.152, 0.854, 8.69], [3.943, 8.838, 6.286], [4.234, 8.683, 12.861], [4.949, 4.838, 6.291], [9.943, 4.719, 9.642], [9.481, 3.463, 7.39], [6.614, 1.457, 5.493], [8.233, 0.871, 7.471], [0.058, 4.29, 5.104], [7.134, 10.119, 9.739], [1.665, 3.712, 13.342], [3.931, 7.895, 9.136], [1.112, 4.947, 7.471], [1.286, 8.006, 5.824], [10.125, 1.424, 10.468], [3.786, 1.859, 10.013], [4.82, 10.1, 5.859], [6.773, 6.34, 7.257], [4.826, 3.158, 12.085], [10.462, 8.159, 9.915], [9.26, 3.594, 5.773], [5.319, 1.043, 6.349], [2.788, 2.907, 9.25], [5.79, 6.576, 12.346], [4.276, 1.749, 11.562], [9.29, 6.03, 7.454], [9.034, 8.709, 5.745], [0.013, 8.662, 5.096], [8.076, 6.075, 6.373], [2.578, 8.879, 5.435], [1.52, 6.485, 5.346], [8.101, 0.973, 5.848], [6.8, 8.96, 12.08], [1.368, 8.584, 10.674], [6.87, 10.395, 11.33], [1.581, 10.264, 10.612], [3.565, 8.89, 7.865], [4.25, 2.17, 5.953], [3.146, 1.169, 12.588], [8.952, 3.426, 11.615], [6.9, 5.419, 22.198], [3.736, 10.402, 17.15], [4.188, 5.656, 22.298], [4.742, 9.553, 18.558], [4.058, 2.196, 15.683], [0.107, 9.138, 16.515], [7.424, 4.007, 19.101], [4.305, 1.753, 22.337], [8.212, 0.304, 22.34], [4.403, 5.152, 14.885], [5.308, 8.31, 15.515], [7.025, 7.533, 16.073], [9.595, 4.838, 17.16], [6.97, 7.346, 21.511], [1.406, 3.612, 20.728], [5.267, 7.369, 22.731], [10.486, 3.536, 22.317], [2.704, 6.249, 16.936], [9.747, 3.938, 14.42], [5.172, 4.842, 13.068], [10.464, 7.027, 18.57], [1.656, 10.384, 13.038], [8.309, 1.416, 19.96], [2.508, 9.75, 14.62], [9.563, 9.126, 22.133], [2.376, 6.27, 19.384], [4.094, 5.995, 18.454], [6.231, 0.387, 18.757], [7.995, 1.587, 17.994], [8.029, 8.104, 22.904], [8.315, 6.229, 20.367], [9.178, 5.156, 21.891], [5.695, 2.003, 20.904], [1.082, 5.38, 17.77], [2.719, 2.163, 21.256], [4.898, 5.443, 20.483], [0.843, 10.266, 18.892], [2.334, 5.069, 21.735], [2.983, 0.045, 22.497], [8.487, 9.06, 20.422], [6.39, 3.925, 20.75], [6.91, 5.529, 16.872], [3.438, 9.694, 20.104], [8.079, 7.686, 17.774], [10.262, 6.816, 22.377], [4.178, 8.983, 21.967], [5.215, 3.674, 16.106], [8.171, 4.364, 15.508], [4.636, 3.703, 22.812], [5.496, 0.064, 22.458], [8.023, 3.343, 21.796], [1.725, 3.687, 18.666], [8.404, 10.211, 17.515], [9.854, 8.955, 18.448], [8.103, 8.993, 14.984], [9.39, 1.848, 21.674], [9.712, 1.671, 16.743], [0.21, 0.398, 22.285], [1.391, 3.982, 16.026], [8.372, 5.77, 18.411], [6.832, 0.163, 20.832], [9.44, 10.369, 15.659], [4.565, 4.179, 17.884], [2.881, 7.396, 22.193], [1.692, 0.267, 20.764], [8.064, 6.295, 14.803], [1.298, 6.874, 20.986], [5.803, 8.817, 20.564], [0.396, 1.898, 20.255], [0.043, 5.123, 20.298], [0.84, 8.842, 21.1], [10.478, 0.28, 13.933], [3.026, 7.184, 14.688], [5.469, 0.638, 11.65], [0.802, 6.071, 14.484], [1.777, 1.736, 17.149], [1.187, 8.47, 12.282], [4.739, 0.027, 14.793], [7.068, 2.728, 16.559], [9.41, 7.444, 13.299], [3.236, 5.54, 12.41], [5.131, 7.633, 18.131]]}, "structure_after_r2SCAN": {"cell_angstrom": [10.5, 10.5, 28.0], "elements": "O O O Si O O Si Si O O O O O O Si O O Si Si O O O Si O O Si Si Si Si O O O Si Si O O O O O O O O O Si O Si O O O O O O Si Si Si O Si O Si O Si O O Si O Si Si O O O O O O O Hf Hf O O O Hf O O O Hf O Hf Hf O O O O Hf O Hf O O Hf O Hf O Hf O O Hf O Hf O O O O O O Hf O O O O Hf Hf Hf O O O O O Hf O Hf O O O Hf Hf Hf O O Hf O Hf O O O O O Ac O O Ac O Ac O Ac O O", "tags": "0101010001001100011110011111000000101000011100110011001110000000111100112121111221111222211111112111122221221222211122112221111212112112212211211111111111", "positions_angstrom": [[1.491, 1.993, 8.718], [2.275, 3.883, 10.436], [9.067, 2.102, 5.212], [5.345, 8.137, 11.834], [9.126, 8.83, 7.37], [2.546, 7.733, 9.963], [10.117, 4.784, 8.094], [3.852, 3.66, 6.381], [1.049, 8.034, 7.436], [5.023, 8.346, 10.225], [8.272, 7.332, 5.369], [5.706, 0.946, 7.939], [7.611, 2.112, 9.654], [0.254, 10.261, 8.423], [5.2, 6.271, 6.996], [8.322, 10.027, 5.174], [3.523, 3.583, 7.941], [0.758, 0.792, 9.509], [1.992, 4.623, 11.887], [0.541, 5.384, 11.715], [8.058, 0.877, 11.896], [2.605, 4.09, 5.469], [10.39, 8.672, 8.372], [6.562, 3.954, 14.128], [8.576, 6.061, 11.564], [8.688, 2.021, 10.897], [0.777, 4.393, 14.439], [9.559, 4.901, 11.173], [1.323, 4.971, 5.843], [8.034, 4.657, 5.566], [4.728, 7.453, 5.99], [4.507, 6.543, 8.443], [7.152, 0.854, 8.69], [3.943, 8.838, 6.286], [4.175, 8.782, 12.71], [4.949, 4.838, 6.291], [9.941, 4.678, 9.626], [9.481, 3.463, 7.39], [6.614, 1.457, 5.493], [8.233, 0.871, 7.471], [0.058, 4.29, 5.104], [7.186, 10.113, 9.72], [1.66, 3.698, 13.203], [3.935, 7.9, 9.125], [1.112, 4.947, 7.471], [1.286, 8.006, 5.824], [10.12, 1.416, 10.443], [3.776, 1.837, 9.943], [4.82, 10.1, 5.859], [6.773, 6.34, 7.257], [4.836, 3.21, 11.915], [10.479, 8.161, 9.91], [9.26, 3.594, 5.773], [5.319, 1.043, 6.349], [2.78, 2.904, 9.23], [5.742, 6.64, 12.257], [4.28, 1.778, 11.487], [9.29, 6.03, 7.454], [9.034, 8.709, 5.745], [0.013, 8.662, 5.096], [8.076, 6.075, 6.373], [2.578, 8.879, 5.435], [1.52, 6.485, 5.346], [8.101, 0.973, 5.848], [6.776, 9.003, 12.059], [1.393, 8.579, 10.667], [6.881, 10.422, 11.301], [1.597, 10.253, 10.557], [3.565, 8.89, 7.865], [4.25, 2.17, 5.953], [3.16, 1.217, 12.512], [8.949, 3.435, 11.589], [6.908, 5.359, 21.983], [3.791, 10.374, 16.996], [4.195, 5.596, 22.083], [4.768, 9.482, 18.371], [4.066, 2.185, 15.52], [0.058, 9.092, 16.299], [7.451, 3.903, 18.888], [4.312, 1.694, 22.122], [8.219, 0.245, 22.125], [4.416, 5.155, 14.726], [5.27, 8.243, 15.32], [6.981, 7.466, 15.91], [9.59, 4.792, 16.946], [6.977, 7.287, 21.296], [1.413, 3.552, 20.514], [5.274, 7.309, 22.516], [10.493, 3.477, 22.102], [2.725, 6.186, 16.747], [9.745, 3.901, 14.234], [5.178, 4.872, 12.925], [10.47, 6.968, 18.358], [1.688, 10.413, 12.976], [8.321, 1.356, 19.764], [2.526, 9.844, 14.568], [9.57, 9.067, 21.918], [2.384, 6.226, 19.182], [4.1, 5.939, 18.252], [6.236, 0.339, 18.559], [7.981, 1.587, 17.814], [8.036, 8.045, 22.689], [8.322, 6.169, 20.152], [9.186, 5.096, 21.676], [5.703, 1.943, 20.689], [1.091, 5.312, 17.556], [2.726, 2.103, 21.041], [4.906, 5.383, 20.268], [0.874, 10.196, 18.676], [2.341, 5.009, 21.52], [2.99, -0.014, 22.282], [8.495, 9.0, 20.208], [6.397, 3.865, 20.534], [6.895, 5.461, 16.704], [3.449, 9.635, 19.892], [8.092, 7.629, 17.57], [10.269, 6.756, 22.162], [4.185, 8.923, 21.752], [5.219, 3.666, 15.928], [8.172, 4.317, 15.319], [4.643, 3.644, 22.597], [5.503, 0.004, 22.242], [8.03, 3.283, 21.581], [1.75, 3.654, 18.474], [8.417, 10.187, 17.374], [9.859, 8.9, 18.238], [8.016, 9.004, 14.859], [9.397, 1.788, 21.459], [9.66, 1.661, 16.558], [0.218, 0.339, 22.07], [1.385, 3.914, 15.865], [8.388, 5.722, 18.206], [6.839, 0.103, 20.617], [9.384, 10.36, 15.507], [4.597, 4.127, 17.721], [2.889, 7.337, 21.978], [1.699, 0.207, 20.549], [8.058, 6.262, 14.652], [1.305, 6.814, 20.771], [5.81, 8.758, 20.349], [0.406, 1.837, 20.038], [0.032, 5.057, 20.076], [0.847, 8.783, 20.885], [10.459, 0.24, 13.791], [3.013, 7.224, 14.533], [5.49, 0.686, 11.567], [0.786, 6.038, 14.401], [1.838, 1.639, 16.948], [1.234, 8.471, 12.268], [4.842, 0.025, 14.651], [7.04, 2.66, 16.323], [9.421, 7.473, 13.213], [3.216, 5.579, 12.298], [5.172, 7.56, 17.916]]}, "run_times": ["melt and quench of 2 cells with the learned potential PET-MAD, 64 runs (154 atoms): 1,925 to 4,629 s each on 4 vCPUs (AMD EPYC, Intel Xeon).", "r²SCAN relaxation, 128 runs (154 atoms): 229 to 1,231 s each on 16 vCPUs (AMD EPYC, Intel Xeon).", "HSE06 single point, 4 runs (154 atoms): 626 to 1,275 s each on 16 vCPUs (AMD EPYC)."]}